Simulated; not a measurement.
{"material": "amorphous SiO₂/largely crystalline HfO₂ with an oxide layer of 75% Pm and 25% Ce", "family": "dipole layers between amorphous silica and largely crystalline hafnia", "design": {"dopant": "Ce", "codopant": "Pm", "share": 75}, "added_cations_1e14_per_cm2": {"Ce": 1.81, "Pm": 5.44}, "method": "Learned potentials made this structure. NEP89 quenched the two films, and PET-MAD relaxed them, and then, with every mass set to 25 u, melted the middle of the stack at 5000 K, held it at 3200 K for 4.5 ps, cooled it to 1400 K in 9 ps and then to 100 K, and relaxed it. r²SCAN in our DFT code at 500 eV (PAW, Γ point, dipole correction) then relaxed it for up to 12 steps, towards 0.12 eV/Å. Atoms tagged 0 stayed where the potentials put them, and those tagged 2 moved as one body. The undoped stacks' and crystalline oxides' values were calculated beforehand in our DFT code, with the same PAW files. A threshold shift is the vacuum step of a blank, which is the same stack with a layer of HfO₂, less this stack's. The learned potential is poor for open 4f shells, so it melted La in place of Pm, and only the DFT relaxation tells the two apart. There Pm is trivalent, with its 4f electrons held in the core, so their levels are left out of the gap.", "check_against_measurements": "This method missed its check: for six elements, differences between mean shifts were 0.32 V off, where 0.25 was allowed and predicting no change gives 0.44. That supports a large change's direction, and not its size. The other quantities are unchecked. No measured shift was compared for Ce. No measured shift was compared for Pm.", "limits": "There is no silicon channel, gate metal or fixed charge, and the layer was put at the interface by hand. The potentials have no explicit long-range electrostatics. PET-MAD's energies favour large dipoles more than r²SCAN's do, so it probably exaggerates differences between layers. The slab's free faces can set its gap. The melt's height is fixed by an assumed volume for each oxide, which the added thickness mostly repeats.", "note": "This is one small glass. Its step scatters from glass to glass by 0.6 to 1.2 V, depending on the layer, so only the mean of many is a prediction. A state's shares are as our DFT code divides it among the atoms, and another division would give other shares.", "caution": "Some of these results are doubtful; see the notes after them.", "zero_of_the_shifts": "The blank only adds HfO₂ to HfO₂, which should shift nothing, yet its vacuum step lies 0.26 ± 0.05 V from that of the stack with no layer, for an unknown cause. So the zero of these shifts is unsure by about that much, and those from the blank were mostly more negative than the measured ones.", "threshold_shift_of_all_cells_V": {"mean": -0.546, "standard_error": 0.064, "cells": 127, "mean_from_the_stack_with_no_layer": -0.279}, "r2SCAN": {"vacuum_step_hafnia_less_silica_eV": -0.308, "slab_gap_eV": 1.321, "highest_filled_state_shares": {"O": 0.94, "Si": 0.0, "Hf": 0.01, "Pm": 0.04, "Ce": 0.0}, "lowest_empty_state_shares": {"O": 0.05, "Si": 0.0, "Hf": 0.0, "Pm": 0.0, "Ce": 0.95}, "threshold_shift_V": -1.28, "largest_force_left_eV_per_angstrom": 0.752, "dopants": {"Ce": {"effective_coordination_number": 5.27, "oxygen_bond_angstrom": 2.199, "share_of_its_oxygens_on_Si": 0.2, "share_of_its_oxygens_on_Hf": 0.8}, "Pm": {"effective_coordination_number": 5.48, "oxygen_bond_angstrom": 2.385, "share_of_its_oxygens_on_Si": 0.67, "share_of_its_oxygens_on_Hf": 0.3}}, "Si_O_Si_bridges": 43, "oxygens_on_one_Si": 11, "O_O_bonds": 0}, "structure_from_the_learned_potentials": {"cell_angstrom": [10.5, 10.5, 29.0], "elements": "O Si O O Si O O O O O O O Si Si O O Si Si O O Si O O O O O O Si Si O Si Si O Si Si Si O Si O O O Si Si O O O O O Si Si O O Si Si O O O O O O Si O O O O Si O O O O Si O O O O Hf O O Hf O O O O O O O Hf O O O O O O Hf O O O O Hf O O O Hf Hf O O Hf Hf O O O O O O O O Hf O Hf O Hf Hf O Hf O Hf O Hf O Hf Hf O Hf O O Hf O Hf Hf O O Hf O Hf O O O Pm Pm O Pm Pm Ce Ce O O O O O O O Pm O Pm O", "tags": "111010100010011100000100100111111011000101011111000100100001010010110010122222112211112221212122112212111122211111121222122221212111212122211211111111111111111111111", "positions_angstrom": [[4.63, 4.069, 10.29], [1.582, 8.679, 12.929], [0.349, 1.136, 10.081], [10.174, 3.996, 5.085], [5.877, 2.977, 11.098], [6.128, 1.006, 5.563], [4.442, 8.854, 10.276], [4.032, 7.667, 8.186], [0.287, 7.834, 7.401], [8.171, 8.088, 7.75], [5.554, 7.374, 12.15], [9.475, 1.37, 5.476], [5.433, 10.312, 6.457], [3.276, 4.158, 9.425], [9.898, 9.007, 9.726], [9.144, 0.051, 11.734], [9.619, 8.668, 8.15], [2.504, 10.096, 6.718], [2.319, 4.42, 5.463], [2.261, 8.677, 5.916], [0.765, 8.012, 5.856], [6.79, 7.188, 9.784], [1.303, 0.606, 6.346], [10.314, 9.224, 5.245], [10.326, 4.12, 13.843], [5.412, 8.695, 6.139], [7.575, 3.194, 5.387], [1.493, 6.649, 10.714], [5.888, 8.199, 10.804], [0.118, 0.415, 16.405], [9.062, 3.806, 14.856], [7.624, 0.405, 11.164], [10.198, 3.8, 9.616], [4.936, 7.294, 6.882], [1.157, 3.203, 13.434], [0.786, 2.682, 10.242], [6.409, 2.52, 7.689], [6.594, 1.3, 8.75], [6.242, 6.45, 7.329], [2.236, 2.905, 9.582], [8.523, 5.543, 8.309], [10.428, 10.186, 10.742], [10.264, 0.127, 6.13], [7.915, 0.889, 9.599], [0.789, 3.184, 11.795], [2.519, 3.996, 13.822], [7.953, 4.877, 14.243], [1.957, 7.136, 12.225], [9.132, 2.937, 5.793], [0.816, 5.0, 5.717], [6.099, 10.469, 7.94], [0.271, 8.681, 13.844], [6.217, 2.586, 6.064], [9.75, 4.507, 8.182], [10.455, 6.256, 10.72], [9.269, 3.171, 7.397], [0.504, 5.069, 7.315], [4.152, 6.164, 6.005], [0.719, 6.55, 5.153], [6.952, 1.593, 12.016], [3.755, 4.588, 6.236], [1.024, 1.734, 14.045], [2.544, 9.824, 8.311], [3.454, 4.271, 7.8], [1.964, 7.835, 9.738], [7.463, 6.754, 8.322], [5.584, 1.788, 9.947], [5.183, 3.266, 12.576], [3.888, 0.28, 6.316], [4.923, 3.544, 5.737], [3.244, 8.624, 9.19], [9.679, 10.195, 7.592], [3.904, 0.596, 20.277], [2.736, 2.36, 21.895], [0.01, 2.352, 22.09], [4.14, 7.601, 22.385], [2.768, 0.603, 23.846], [8.02, 0.604, 23.847], [0.244, 3.851, 17.922], [1.098, 9.189, 18.256], [0.004, 5.848, 22.094], [8.014, 4.102, 23.861], [1.362, 3.982, 19.732], [6.165, 7.536, 16.144], [6.621, 0.66, 20.116], [6.297, 5.627, 18.115], [9.387, 4.099, 22.386], [2.764, 4.1, 23.856], [0.33, 0.597, 23.905], [1.345, 7.518, 20.116], [2.728, 5.846, 21.898], [3.918, 6.297, 14.688], [7.978, 5.846, 21.9], [7.74, 5.797, 19.787], [7.987, 2.362, 21.9], [0.011, 9.346, 22.086], [4.449, 0.608, 15.346], [3.84, 7.543, 20.114], [1.478, 2.351, 23.478], [8.017, 7.599, 23.851], [9.076, 9.302, 18.295], [5.576, 7.606, 23.915], [3.291, 4.955, 15.979], [10.382, 0.476, 18.45], [3.79, 9.558, 18.21], [6.58, 4.063, 19.986], [4.14, 4.103, 22.385], [6.729, 2.354, 23.482], [5.257, 9.351, 22.094], [6.404, 2.299, 18.176], [9.294, 2.323, 18.294], [8.721, 6.414, 18.016], [9.129, 7.562, 20.299], [3.875, 4.12, 20.157], [3.581, 5.66, 17.937], [0.326, 7.6, 23.91], [5.139, 3.919, 18.492], [5.58, 0.603, 23.908], [9.392, 7.597, 22.382], [5.573, 4.102, 23.914], [7.728, 9.402, 19.786], [4.146, 0.604, 22.382], [2.765, 7.599, 23.853], [6.724, 5.852, 23.486], [5.261, 2.355, 22.092], [7.872, 2.411, 19.743], [5.254, 5.854, 22.099], [2.46, 9.301, 19.781], [2.735, 9.35, 21.897], [2.385, 5.773, 19.706], [10.352, 7.624, 18.697], [8.531, 2.305, 14.736], [1.477, 9.347, 23.478], [1.657, 3.847, 16.427], [7.987, 9.35, 21.898], [2.476, 2.248, 19.786], [0.323, 4.098, 23.912], [9.397, 0.599, 22.38], [6.727, 9.351, 23.48], [1.279, 2.036, 18.097], [7.048, 10.281, 14.348], [1.473, 5.846, 23.482], [3.844, 2.23, 18.25], [5.205, 0.647, 18.684], [6.363, 9.546, 18.19], [1.347, 0.522, 20.022], [2.941, 9.176, 13.607], [5.09, 8.958, 14.396], [8.929, 4.908, 11.755], [9.121, 0.581, 20.216], [6.133, 1.918, 14.431], [2.295, 1.301, 16.008], [5.133, 7.727, 18.29], [7.461, 5.968, 16.272], [6.794, 9.508, 11.14], [0.841, 5.888, 18.202], [6.626, 7.599, 19.884], [4.938, 3.958, 16.276], [9.092, 4.219, 20.143], [7.184, 3.958, 10.887], [1.162, 9.65, 11.618], [9.458, 0.019, 14.492], [9.329, 4.344, 16.363], [4.08, 5.44, 12.556], [2.522, 5.397, 10.292]]}, "structure_after_r2SCAN": {"cell_angstrom": [10.5, 10.5, 29.0], "elements": "O Si O O Si O O O O O O O Si Si O O Si Si O O Si O O O O O O Si Si O Si Si O Si Si Si O Si O O O Si Si O O O O O Si Si O O Si Si O O O O O O Si O O O O Si O O O O Si O O O O Hf O O Hf O O O O O O O Hf O O O O O O Hf O O O O Hf O O O Hf Hf O O Hf Hf O O O O O O O O Hf O Hf O Hf Hf O Hf O Hf O Hf O Hf Hf O Hf O O Hf O Hf Hf O O Hf O Hf O O O Pm Pm O Pm Pm Ce Ce O O O O O O O Pm O Pm O", "tags": "111010100010011100000100100111111011000101011111000100100001010010110010122222112211112221212122112212111122211111121222122221212111212122211211111111111111111111111", "positions_angstrom": [[4.68, 4.007, 10.26], [1.497, 8.525, 12.938], [0.41, 1.0, 9.963], [10.174, 3.996, 5.085], [5.984, 2.886, 11.109], [6.128, 1.006, 5.563], [4.43, 8.896, 10.248], [4.032, 7.667, 8.186], [0.287, 7.834, 7.401], [8.171, 8.088, 7.75], [5.459, 7.396, 12.099], [9.475, 1.37, 5.476], [5.433, 10.312, 6.457], [3.324, 4.1, 9.41], [9.905, 8.935, 9.728], [9.174, 0.01, 11.694], [9.619, 8.668, 8.15], [2.504, 10.096, 6.718], [2.319, 4.42, 5.463], [2.261, 8.677, 5.916], [0.765, 8.012, 5.856], [6.733, 7.174, 9.751], [1.303, 0.606, 6.346], [10.314, 9.224, 5.245], [10.358, 3.703, 13.657], [5.412, 8.695, 6.139], [7.575, 3.194, 5.387], [1.551, 6.575, 10.713], [5.864, 8.198, 10.751], [0.156, -0.098, 15.796], [9.04, 3.311, 14.542], [7.648, 0.352, 11.107], [10.251, 3.704, 9.529], [4.936, 7.294, 6.882], [1.263, 2.967, 13.181], [0.84, 2.546, 10.07], [6.409, 2.52, 7.689], [6.594, 1.3, 8.75], [6.242, 6.45, 7.329], [2.307, 2.816, 9.493], [8.523, 5.543, 8.309], [10.469, 10.107, 10.72], [10.264, 0.127, 6.13], [7.942, 0.894, 9.569], [0.738, 3.06, 11.597], [2.513, 3.965, 13.372], [7.98, 4.358, 13.814], [2.09, 7.102, 12.186], [9.132, 2.937, 5.793], [0.816, 5.0, 5.717], [6.099, 10.469, 7.94], [0.055, 8.259, 13.608], [6.217, 2.586, 6.064], [9.75, 4.507, 8.182], [10.533, 6.114, 10.737], [9.269, 3.171, 7.397], [0.504, 5.069, 7.315], [4.152, 6.164, 6.005], [0.719, 6.55, 5.153], [6.974, 1.52, 11.983], [3.755, 4.588, 6.236], [1.402, 1.459, 13.6], [2.544, 9.824, 8.311], [3.454, 4.271, 7.8], [1.97, 7.772, 9.712], [7.463, 6.754, 8.322], [5.582, 1.723, 9.952], [5.263, 3.207, 12.554], [3.888, 0.28, 6.316], [4.923, 3.544, 5.737], [3.227, 8.614, 9.182], [9.679, 10.195, 7.592], [3.959, -0.045, 19.487], [2.798, 1.753, 21.183], [0.073, 1.745, 21.378], [4.203, 6.994, 21.673], [2.831, -0.004, 23.134], [8.082, -0.003, 23.134], [0.22, 3.258, 17.451], [1.156, 8.649, 17.588], [0.066, 5.241, 21.382], [8.076, 3.496, 23.149], [1.43, 3.396, 19.139], [6.257, 7.105, 15.46], [6.655, 0.112, 19.213], [6.404, 5.051, 17.323], [9.45, 3.492, 21.674], [2.827, 3.493, 23.144], [0.392, -0.01, 23.193], [1.417, 6.969, 19.476], [2.79, 5.239, 21.186], [3.882, 6.062, 14.485], [8.04, 5.239, 21.188], [7.795, 5.21, 19.081], [8.049, 1.755, 21.188], [0.073, 8.74, 21.374], [4.638, 0.184, 15.352], [3.9, 6.95, 19.451], [1.54, 1.744, 22.766], [8.079, 6.992, 23.139], [9.104, 8.726, 17.588], [5.638, 6.999, 23.203], [3.184, 4.454, 15.437], [10.426, -0.112, 17.858], [3.802, 8.853, 17.446], [6.636, 3.469, 19.24], [4.203, 3.496, 21.673], [6.791, 1.747, 22.77], [5.319, 8.744, 21.381], [6.43, 1.771, 17.282], [9.292, 1.674, 17.614], [8.792, 5.969, 17.38], [9.18, 6.979, 19.611], [3.947, 3.525, 19.49], [3.657, 5.067, 17.372], [0.388, 6.993, 23.198], [5.165, 3.354, 17.776], [5.642, -0.004, 23.196], [9.454, 6.99, 21.67], [5.636, 3.496, 23.202], [7.728, 8.826, 19.06], [4.208, -0.003, 21.669], [2.827, 6.992, 23.141], [6.786, 5.245, 22.773], [5.324, 1.748, 21.38], [7.844, 1.781, 18.992], [5.316, 5.247, 21.387], [2.549, 8.74, 19.092], [2.797, 8.743, 21.185], [2.425, 5.188, 19.08], [10.46, 7.08, 18.06], [8.526, 1.816, 14.438], [1.539, 8.74, 22.766], [1.584, 3.314, 15.861], [8.049, 8.743, 21.186], [2.546, 1.647, 19.128], [0.385, 3.491, 23.2], [9.46, -0.008, 21.668], [6.789, 8.744, 22.768], [1.284, 1.458, 17.505], [6.9, 9.954, 14.055], [1.535, 5.24, 22.77], [3.839, 1.719, 17.582], [5.175, 0.05, 17.715], [6.371, 8.883, 17.468], [1.39, -0.079, 19.401], [2.67, 9.183, 13.853], [5.018, 8.645, 14.201], [9.136, 4.56, 11.654], [9.14, -0.034, 19.539], [6.141, 1.675, 14.348], [2.278, 0.676, 15.493], [5.145, 7.077, 17.629], [7.672, 5.705, 15.649], [6.84, 9.459, 11.041], [0.889, 5.323, 17.593], [6.668, 6.98, 19.194], [4.792, 3.349, 15.589], [9.192, 3.663, 19.325], [7.278, 3.837, 10.776], [1.158, 9.565, 11.649], [9.191, -0.467, 14.174], [9.216, 3.883, 16.03], [4.17, 5.332, 12.348], [2.594, 5.329, 10.301]]}, "notes_on_the_results": {"known_limit": "Where our DFT code holds a lanthanide's 4f shell in the core, it uses pslibrary's PAW files with an added f projector. That projector was set by agreement with VASP, so a repeat in VASP isn't wholly independent. "}, "run_times": ["melt and quench of 2 cells with the learned potential PET-MAD, 64 runs (165 atoms): 2,588 to 6,067 s each on 4 vCPUs (AMD EPYC, Intel Xeon).", "r²SCAN relaxation in our DFT code, 128 runs (165 atoms): 529 to 2,604 s each on 16 vCPUs (AMD EPYC, Intel Xeon).", "HSE06 single point in our DFT code, 4 runs (165 atoms): 817 to 1,322 s each on 16 vCPUs (AMD EPYC, Intel Xeon)."]}